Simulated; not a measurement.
{"formula": "Y2IrTe", "space_group": "R3m", "property": "Mössbauer parameters", "of": {"nucleus": "193Ir"}, "method": {"name": "r²SCAN+rVV10", "program": "dft", "known_error": "These runs use's own PAW data, which differ from the ground state's."}, "notes": ["Spin–orbit coupling is left out, which can move the gradients at and beside Ir and Te. In our tests it moved some heavy elements' by next to nothing, and Bi's in Bi₂Se₃ by over half."], "structure": {"cell": {"a": 4.13, "c": 21.439}, "sites": [["Y", "3a", 0, 0, 0], ["Y", "3a", 0, 0, 0.1957], ["Ir", "3a", 0, 0, 0.5962], ["Te", "3a", 0, 0, 0.4322]], "relaxed_in": "r²SCAN+rVV10", "starting_structure": "a calculated one from the Alexandria database"}, "values": {"sites": {"Ir": {"isomer_shift_mm_per_s": 3.15, "quadrupole_splitting_mm_per_s": 0.66, "Vzz_1e21_V_per_m2": 4.25, "asymmetry": 0, "Vzz_axis": "along c"}}}, "ground_state": {"method": "r²SCAN+rVV10", "program": "dft", "energy_above_hull_meV_per_atom": 107, "magnetic_order": "none"}, "notes_on_the_results": {"notes": ["The parameters are for atoms at rest. Velocities are for the γ ray of 73 keV. The splitting has the sign of eQVzz, for the ground level's tabulated quadrupole moment Q of +751 mb (Stone, IAEA, INDC(NDS)-0833, 2021).", "By Löwdin's projections in the DFT code, Ir's d orbitals hold 8.31 electrons, and dxy + dx²−y² − (dxz + dyz)/2 − dz² is −0.04, with z along the axis of Vzz. These counts move charge from anions to cations, so they compare only between sites with like neighbours, and to about 0.03 electron. A positive imbalance makes Vzz more positive, but uneven p orbitals, which aren't counted, often outweigh it.", "The isomer shift is against Ir metal, from the density at the nucleus by a straight line that is fitted to the measured shifts of 7 sites. So few sites make the known error itself unsure, and five of them are complex ions, which we calculated in salts of our own choice."]}, "run_times": {"this_property": ["r²SCAN+rVV10 single point with electric field gradients (4 atoms, 10,800 k-points): 3.8 min on 4 vCPUs (Intel Xeon).", "r²SCAN+rVV10 single point with electric field gradients on a coarser k-mesh as a check (4 atoms, 4,000 k-points): 98 s on 4 vCPUs (Intel Xeon).", "r²SCAN+rVV10 single point (4 atoms, 2,048 k-points): 28 s on 4 vCPUs (AMD EPYC).", "Together these used 23 vCPU-minutes."]}}